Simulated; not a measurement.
{"fragment": "CH2C(CH2)NH", "formula": "C3H5N", "face": "δ-Ni₂Si(100)", "about": "Part of a network of reactions for the thermal atomic layer deposition of Ni2Si on itself. The slab was cut from the crystal at rev-vdW-DF2's lattice (a = 5.016, b = 3.715, c = 7.040 Å), and is 6.9 Å thick, with its lowest 44% of atoms held and Ni outermost. In rev-vdW-DF2 it had the lowest surface energy, by only 1 to 3%, of 57 endings of 9 low-index faces that aren't polar, each in its smallest cell, at chemical potentials midway between those of the film's equilibria with its two neighbouring solids. In rev-vdW-DF2's tests of this slab with Cl, CO and an adatom, a finer k-mesh than the energies' moved an energy of adsorption by up to 0.007 eV (0.5%), a wider cell (where the site was the same) by 0.009 eV (0.7%), and more held layers by 0.07 eV (5.0%), where the percentages are of those energies' mean size. The film is taken to be this form of the crystal, though it may grow in another, or be amorphous.", "method": "Plane-wave PAW DFT. rev-vdW-DF2 made the structures and vibrations, from starts that learned potentials proposed, and r²SCAN+rVV10, optB88-vdW and RPBE are single points on those structures. optB88-vdW is close kin to rev-vdW-DF2, so their agreement shows little, and RPBE has no dispersion, so it binds large fragments too weakly. A star marks what is adsorbed. Each fragment is alone in its cell on a clean face, where a film that grows is crowded and rough. Energies are electronic, with no zero-point energy unless they say so. The slab is Ni48Si24, with its lowest 32 atoms held, in a cell of 1.05 nm² by 22.5 Å, with a dipole correction. Its k-mesh is 2×2 shifted for structures and 3×3 for energies, which are extrapolated from a Gaussian smearing of 0.2 eV. Each energy had a search for lower electronic states. rev-vdW-DF2's also tested for a magnet, and the other methods have spin only where it found one. Free molecules and solids were relaxed in rev-vdW-DF2 too, in cells and meshes of their own, and each method has one cutoff for them and the slab. Atoms count as bonded within 1.22 times the sum of their covalent radii plus 0.1 Å, and hollows of different stacking aren't told apart. Wavenumbers are with the slab held still, so by the reduced mass the stretch of a bond to one of its atoms is too low, by up to about half where that atom is much the lighter.", "search": "The learned potential PET-MAD relaxed 112 starts, which were made by docking it at random sites. It then tried 64 changes to the lowest. Another learned potential relaxed 144 more starts. DFT relaxed 5 of the proposed structures.", "known_errors": ["Against 9 binding energies of H, O and small molecules on Ru, Rh and Ir, derived from measurements, the mean absolute error was 0.33 eV (29% of the mean size) in rev-vdW-DF2, 0.49 (43%) in r²SCAN+rVV10, 0.33 (29%) in optB88-vdW and 0.29 (25%) in RPBE. In rev-vdW-DF2, all of them were too strong. RPBE's error is mostly that of NH₃ and two alkanes, which it binds too weakly or not at all. In rev-vdW-DF2, 7 differences between them of over 0.2 eV (0.61 on average) were 25% off, and 100% had the right sign. So rev-vdW-DF2 missed our pass mark (0.2 eV and 25%, with differences under 50% off and 85% right in sign). Trends between faces are barely tested. No measured case had a halogen, a precursor or a large ligand, or was on Mo or a compound.", "A random 75 early fragments were searched again, about three times as hard and from another seed. In rev-vdW-DF2 that found a state over 0.1 eV lower (3% of a mean formation energy) in 6 of them, by at most 0.8 eV. The larger ones among them had had about 50 to 65 starts on PET-MAD, where later ones have 112."], "first_starts_that_became_something_else_on_PET-MAD": {"cyclo[C(NH)CH2CH2]*": 1}, "formation_energy_eV": {"reaction": "3 CH4(g) + NH3(g) → CH2C(CH2)NH* + 5 H2(g)", "rev-vdW-DF2": 2.65, "r²SCAN+rVV10": 2.91, "optB88-vdW": 2.66, "RPBE": 4.04, "range": "1.39 eV, 45% of their mean size (0.26 eV without RPBE)", "signs": "agree"}, "in_rev-vdW-DF2": {"bonded": "C to 1 Ni (×3); N to 1 Ni", "bonds_to_the_slab_Å": {"C1–Ni(s)": [2.08], "C4–Ni(s)": [2.09], "C5–Ni(s)": [2.03], "N8–Ni(s)": [1.9]}, "own_bonds_Å": {"C1–H2": 1.1, "C1–H3": 1.1, "C1–C4": 1.47, "C4–C5": 1.44, "C5–H6": 1.09, "C5–H7": 1.09, "C4–N8": 1.38, "N8–H9": 1.03}, "bader_charge_e": -0.5, "bader_charges_e": {"C1": -0.18, "H2": 0.04, "H3": 0.04, "C4": 0.36, "C5": -0.15, "H6": 0.03, "H7": 0.04, "N8": -1.02, "H9": 0.34}, "work_function_eV": {"clean": 4.95, "with_it": 4.58}, "d_band_centre_of_the_bonded_atoms_when_clean_eV": -1.43, "largest_move_of_a_slab_atom_Å": 0.52, "wavenumbers_cm-1": "73 133 153 312 337 340 440 530 633 649 704 716 844 877 917 969 1021 1181 1311 1358 1409 1436 2969 3023 3051 3107 3365", "poses_and_their_eV_above_it_on_the_structures_mesh": [["C to 1 Ni (×3); N to 1 Ni", 0.0], ["C to 1 Ni (×2); N to 1 Ni", 0.0], ["C to 1 Ni (×3); N to 1 Ni and 1 Si", 0.11], ["C to 1 Ni (×3); N to 1 Si", 0.13]], "structure_Å": "C1 0.00 0.00 1.52; H2 0.88 -0.31 2.10; H3 -0.20 1.08 1.59; C4 -1.18 -0.83 1.79; C5 -0.96 -2.22 2.11; H6 -1.81 -2.83 2.41; H7 0.00 -2.50 2.55; N8 -2.45 -0.34 1.63; H9 -3.12 -1.03 1.97; Ni(s) 0.97 -0.07 -0.32; Ni(s) -0.67 -1.98 0.12; Ni(s) -3.16 0.52 0.09"}, "run_times": ["a search for a fragment's poses with the learned potential PET-MAD (81 atoms): 500 s on 16 vCPUs (Intel Xeon).", "relaxations with a learned potential, and not DFT (81 atoms): 33 s on one shared H100.", "rev-vdW-DF2 relaxation of a slab, 6 runs (72 to 81 atoms): 23 to 205 s each on 16 vCPUs (AMD EPYC, Intel Xeon).", "rev-vdW-DF2 single point on a slab, with a search for lower electronic states, 4 runs (72 to 81 atoms): 21 to 498 s each on 16 vCPUs (AMD EPYC).", "r²SCAN+rVV10 single point on a slab, with a search for lower electronic states, 2 runs (72 to 81 atoms): 89 to 127 s each on 16 vCPUs (AMD EPYC).", "optB88-vdW single point on a slab, with a search for lower electronic states, 2 runs (72 to 81 atoms): 32 to 94 s each on 16 vCPUs (AMD EPYC, Intel Xeon).", "RPBE single point on a slab, with a search for lower electronic states, 2 runs (72 to 81 atoms): 26 to 31 s each on 16 vCPUs (AMD EPYC).", "rev-vdW-DF2 force constants of an adsorbate by finite differences in the DFT code, 2 runs (81 atoms): 343 to 359 s each on 16 vCPUs (AMD EPYC)."]}